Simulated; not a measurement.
{"title": "The resistivity that dilute Ni adds to Mo", "method": "Plane-wave PAW DFT in our DFT code, at 570 eV with a Fermi–Dirac smearing of 0.1 eV. In a small cell of 64 sites, r²SCAN relaxed each defect from one or more shaken starts with no symmetry, and the lowest end was searched for lower electronic and magnetic states in each functional but LAK, which is run without spin, and only where r²SCAN finds no moment. A moment that gains under 0.01 eV is dropped. That form, and up to two within 0.2 eV of it, were then relaxed with their symmetry held in a large cell of 216 sites at the crystal's own lattice, which chose between them. The resistivity is that of a lone defect in the infinite metal, to all orders in the large cell's self-consistent potential (on 4×4×4 k-points), and is averaged over its equivalent sites and orientations. One at.% is one defect for each 100 of the crystal's atoms. PBEsol, RPBE and LAK take the same structure, scaled to their own volume of the crystal. It's the cold, dilute limit, with no phonons, clusters or Kondo effect, and with no spin–orbit coupling unless that is named.", "our tests": "In our r²SCAN tests on about ten symmetric defects in six good metals, a denser mesh or a smearing of 0.04 eV changed the resistivity by at most 2%, and a cell of half the size by at most 4% (or 5% for one very weak scatterer). On 28 impurities' places, about twice as many fresh starts of the same kinds found nothing lower by more than about 0.01 eV, but other kinds of start often did. The functionals' spread is no bound on the error. Where H, B, C, N, O, F, P, S, Cl or Ar stands for a host atom, it was also searched from farther off that site. That found a lower form or pair at about one site in five, as their records say. Other guests had that search only in a few roomy hosts. About 600 of the searched sites also had a wider search in VASP, which led to a still lower form or pair at about 4% of them, so some of the rest probably have one too.", "lab check": "This method passed its lab check on elemental metals. The main method differed from the measured residual resistivities of 67 solutes and vacancies, in 12 elemental metals, by 30% on average, where our limit for passing is 35%. The 6 vacancies were off by a factor of 1.6 on average (5 too high), and the 12 solutes in cobalt by a factor of 1.6 on average (11 too low). The worst was a magnetic solute, too low by a factor of 4.9 in r²SCAN, but within a quarter in three other functionals. The main method differed from 6 less certain values, among them Ru's only two, by a factor of 2.3 on average. We found no measurement for Rh, Ir or a compound.", "host": {"formula": "Mo", "structure": "bcc", "space group": "Im-3m (229)", "a, b and c in r²SCAN, Å": [3.151, 3.151, 3.151]}, "defects": [{"defect": "Ni on the Mo site", "the added resistivity in the dilute limit, in µΩ·cm per at.%, as a mean over directions": {"r²SCAN": 6.16, "PBEsol": 6.18, "RPBE": 6.24, "LAK": 6.16}, "the methods' range, as % of their mean": 1, "that resistivity from the small cell, in r²SCAN": {"relaxed": 6.03, "with the host's atoms left on their sites": 5.81}, "the relaxed defect, in r²SCAN": {"nearest atoms' distances from it, Å (and those of their sites in the perfect crystal)": ["8 Mo at 2.74 (2.73)", "6 Mo at 3.09 (3.15)"], "largest move of a host atom, Å": 0.06, "swelling of the crystal at a fixed number of sites, Å³, from the stress": -4.4, "Bader charge, e": -0.45}, "search": {"starts": 1}}], "series": ["The resistivity of Ni in place of an atom in conductors for wiring", "The resistivity of foreign atoms on the Mo site of Mo"], "structures, in r²SCAN": {"crystal": {"primitive vectors, Å": [[-1.5755, 1.5755, 1.5755], [1.5755, -1.5755, 1.5755], [1.5755, 1.5755, -1.5755]], "atoms, Å": ["Mo 0 0 0"], "supercell, in primitive vectors": [[6, 0, 0], [0, 6, 0], [0, 0, 6]]}, "Ni on the Mo site": {"place in the crystal, Å": [0.0, 0.0, 0.0], "nearest atoms, from there": ["Ni 0 0 0", "Mo 1.58 1.58 -1.58", "Mo -1.58 -1.58 1.58", "Mo 1.58 -1.58 1.58", "Mo -1.58 1.58 -1.58", "Mo -1.58 1.58 1.58", "Mo 1.58 1.58 1.58", "Mo 1.58 -1.58 -1.58", "Mo -1.58 -1.58 -1.58", "Mo 3.091 0 0", "Mo -3.091 0 0", "Mo 0 3.091 0", "Mo 0 0 3.091", "Mo 0 -3.091 0", "Mo 0 0 -3.091", "Mo 0 -3.148 3.148", "Mo 0 3.148 -3.148", "Mo -3.148 0 3.148", "Mo 3.148 3.148 0", "Mo 3.148 0 3.148", "Mo -3.148 3.148 0", "Mo 0 3.148 3.148", "Mo 0 -3.148 -3.148", "Mo 3.148 0 -3.148", "Mo 3.148 -3.148 0", "Mo -3.148 0 -3.148", "Mo -3.148 -3.148 0"]}}, "run_times": ["r²SCAN relaxation of the perfect crystal in our DFT code (1 atoms): 5 s on 8 vCPUs (AMD EPYC).", "r²SCAN relaxations from several starts, without symmetry, in our DFT code (64 atoms): 1,024 s on 16 vCPUs (AMD EPYC).", "r²SCAN search for lower electronic states in our DFT code (64 atoms): 922 s on 16 vCPUs (Intel Xeon).", "PBEsol stresses of the perfect crystal, for its volume, in our DFT code (1 atoms): 10 s on 8 vCPUs (AMD EPYC).", "PBEsol search for lower electronic states in our DFT code (64 atoms): 294 s on 16 vCPUs (AMD EPYC).", "RPBE stresses of the perfect crystal, for its volume, in our DFT code (1 atoms): 6 s on 8 vCPUs (AMD EPYC).", "RPBE search for lower electronic states in our DFT code (64 atoms): 517 s on 16 vCPUs (AMD EPYC).", "r²SCAN relaxation in our DFT code (216 atoms): 133 s on 16 vCPUs (AMD EPYC).", "r²SCAN residual resistivity in our DFT code, 3 runs (64 to 216 atoms): 66 to 359 s each on 16 vCPUs (AMD EPYC).", "PBEsol residual resistivity in our DFT code (216 atoms): 326 s on 16 vCPUs (AMD EPYC).", "RPBE residual resistivity in our DFT code (216 atoms): 514 s on 16 vCPUs (AMD EPYC).", "LAK stresses of the perfect crystal, for its volume, in our DFT code (1 atoms): 7 s on 8 vCPUs (AMD EPYC).", "LAK residual resistivity in our DFT code, in which at least one calculation stopped for want of memory: 162 s on 16 vCPUs (AMD EPYC).", "LAK residual resistivity in our DFT code (216 atoms): 25 s on one H200.", "r²SCAN single point on the perfect supercell in our DFT code, 2 runs (64 to 216 atoms): 11 to 58 s each on 16 vCPUs (AMD EPYC).", "PBEsol single point on the perfect supercell in our DFT code (216 atoms): 51 s on 16 vCPUs (AMD EPYC).", "RPBE single point on the perfect supercell in our DFT code (216 atoms): 58 s on 16 vCPUs (AMD EPYC).", "r²SCAN stresses of the perfect crystal, for its volume, in our DFT code (1 atoms): 6 s on 8 vCPUs (AMD EPYC)."]}